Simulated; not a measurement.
{"formula": "Cr3Ni12Ga", "space_group": "P4/mmm", "property": "magnetocrystalline anisotropy and orbital moments", "method": {"name": "r²SCAN with spin–orbit coupling, in the projected form, by second variation, summed by tetrahedra", "program": "dft", "known_error": "On 20 ferromagnetic metals in our tests, given their measured structures and orders, it had the measured easy direction for 16 and the anisotropy constant within a factor of two for 10, but another order can reverse its sign. r²SCAN has no unique form for spins that can tilt. On 60 random magnets with small cells, in the DFT code but with smearing, older PAW data and coarser k-meshes, the spin–orbit part in its multicollinear form, which we trust less, differed from the projected form's by a median of 21%, and had the other sign for 6. In the projected form, second variation came within 10% of self-consistent runs for 56 of the 58 of those that had both."}, "notes": ["The anisotropy is for 0 K, and includes the dipolar energy. We haven't tested the orbital moments against measurements.", "An element's sites are numbered as they come in the structure.", "The remaining notes are on the crystal's structure and ground state.", "r²SCAN puts the magnetic metals Cr, Fe and Co too low in energy beside many of their compounds, so one that has been made can seem unstable, most of all where that element is among its competing phases.", "r²SCAN can give a metal moments that are too large, or that the real one lacks, and can choose the wrong order."], "caution": "Some of these results are doubtful; see the notes after them.", "structure": {"cell": {"a": 3.528, "c": 14.118}, "sites": [["Cr", "1a", 0, 0, 0], ["Cr", "2g", 0, 0, 0.2499], ["Ni", "1c", 0.5, 0.5, 0], ["Ni", "1d", 0.5, 0.5, 0.5], ["Ni", "2h", 0.5, 0.5, 0.2506], ["Ni", "4i", 0, 0.5, 0.1256], ["Ni", "4i", 0, 0.5, 0.3743], ["Ga", "1b", 0, 0, 0.5]], "relaxed_in": "r²SCAN", "starting_structure": "a calculated one from the Alexandria database"}, "values": {"anisotropy_constant_MJ_per_m3": 0.054, "anisotropy_energy_meV_per_magnetic_atom": 0.02, "easy_axis": "c", "direction_is_clear_of_the_k_point_error": false, "spin_magnetisation_T": 0.38, "orbital_moments_μB": {"spins along c": {"Cr1": 0.005, "Cr2": 0.003, "Ni1": 0.026, "Ni2": 0.015, "Ni3": 0.022, "Ni4": 0.025, "Ni5": 0.025}, "spins along a": {"Cr1": 0.006, "Cr2": 0.002, "Ni1": 0.028, "Ni2": 0.022, "Ni3": 0.02, "Ni4": 0.024, "Ni5": 0.023}}}, "ground_state": {"method": "r²SCAN", "program": "dft", "energy_above_hull_meV_per_atom": 16, "magnetic_order": "ferrimagnetic"}, "notes_on_the_results": {"notes": ["Spin–orbit coupling is added to the collinear state by second variation. In r²SCAN the spin moments within atomic spheres are Cr1 2.64, Cr2 2.46, Ni1 −0.18, Ni2 −0.29, Ni3 −0.15, Ni4 −0.19, Ni5 −0.25 μB.", "The easy axis comes out as c. Spins at right angles to it, along a, cost 0.0198 meV per magnetic atom more, so K = 0.054 MJ/m³, to within about 0.033 from the k-points and how they are summed. K is too near its error, so which direction is easier isn't settled.", "In meV per magnetic atom, the energy along a less that along c is made of +0.0349 from spin–orbit coupling in second variation with smearing, +0.0035 from removing the smearing and −0.0186 from the dipolar fields between the atoms (without a sample's shape). Half the change in each element's spin–orbit energy is Cr +0.0012, Ni +0.0293, Ga +0.0030. That splits what two elements cause together equally between them, and would add up to the first part if second order were exact.", "Orbital moments are means over a site's atoms, projected on orthogonalised (Löwdin) atomic orbitals, in second variation, and positive where parallel to the atom's spin.", "The anisotropy field 2|K|/M would be 0.362 T and the hardness 0.69, but no field, magnetic hardness or energy product is given as a value, since K's sign isn't settled.", "The dipolar part is summed over the spin density of the run without spin–orbit coupling. It leaves out each atom's field on itself, taking an atom to be all the points that lie nearest to it. With touching spheres as the atoms, it would be −0.0185 meV per magnetic atom, in place of −0.0186.", "In its projected form, r²SCAN sees the spin density only along the direction that is being tested, so a tilt of the spins away from that direction has no exchange field.", "The finest k-mesh has 2,904 points. The directions' energies are summed on it by tetrahedra, which have no smearing but converge more slowly with the k-mesh. The density, the spin and orbital moments and the elements' shares have a Gaussian smearing of 0.1 eV. The PAW data and the cutoff, of 528 eV, are the defaults of the DFT code."]}, "run_times": {"this_property": ["r²SCAN single point (16 atoms, 363 k-points, spin-polarised): 29 s on 8 vCPUs (Intel Xeon).", "NumPy and SciPy, dipolar sum over the spin density: 6 s on 8 vCPUs (Intel Xeon).", "r²SCAN single point with force-theorem magnetic anisotropy, continued from the converged state (16 atoms, 363 k-points, 2,904-point k-mesh for the non-self-consistent bands, spin-polarised): 5.7 min on 8 vCPUs (Intel Xeon).", "Together these used 50 vCPU-minutes."]}}